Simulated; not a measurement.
{"formula": "Sc4GaCSb", "space_group": "Cmcm", "property": "optical response and colour of a metal", "method": {"name": "r²SCAN", "program": "dft", "known_error": "In our tests on 21 metals, its reflectance near 633 nm missed the measured one by 4 percentage points in the median, but by 19 to 28 in copper, TiN and AuAl₂, and in an earlier test by 38 in VN."}, "notes": ["The spectrum is that of independent particles, without local fields or spin–orbit coupling. The free electrons' damping isn't calculated, but taken as 0.1 eV. The transitions between bands are smeared by 0.1 eV, and their lifetimes, which would smooth peaks and dips, are left out.", "A reflectance is a flat surface's at normal incidence, and the colour is that of its mirror reflection in daylight. They and ε are means over polarisations. The film is free-standing and has that mean ε, and the sunlight is AM1.5G. The sphere is far smaller than the wavelength, and a value for a range is a mean over photon energy. The dip is the lowest clear local minimum from 390 to 750 nm, and its place is only rough."], "caution": "Some of these results are doubtful; see the notes after them.", "values": {"unscreened_plasma_energy_of_free_electrons_eV": null, "polarisation_of_plasmon_and_onset": "none, as they are those of the mean ε", "lowest_plasmon_eV": null, "interband_onset_eV": null, "reflectance_percent": {"450 nm": 43, "550 nm": 40, "633 nm": 46, "650 nm": 48}, "permittivity_at_633_nm": {"ε1": 2.2, "ε2": 15}, "dip_in_reflectance": {"wavelength_nm": 560, "reflectance_percent": 40}, "interband_ε2": {"0.5 eV": 25, "0.75 eV": 25, "1 eV": 22, "1.25 eV": 21, "1.5 eV": 24, "2 eV": 14, "3 eV": 14, "5 eV": 8.1}, "colour_CIELAB": {"L*": 70, "a*": 4, "b*": -2, "C*": 4}, "sunlight_absorbed_by_an_opaque_piece_percent": 52, "daylight_through_a_10_nm_film_percent": 34, "width_of_hyperbolic_range_eV": 0.0, "absorption_of_a_small_sphere_in_water_um2_per_um3": {"400 to 700 nm": 14, "700 to 1350 nm": 4.7}, "mean_interband_ε2_from_800_to_2500_nm": 23}, "structure": {"cell": {"a": 6.224, "b": 14.592, "c": 6.228}, "sites": [["Sc", "4c", 0, 0.0873, 0.25], ["Sc", "4c", 0, 0.404, 0.25], ["Sc", "8d", 0.25, 0.25, 0], ["Ga", "4c", 0, 0.8867, 0.25], ["C", "4c", 0, 0.2485, 0.25], ["Sb", "4c", 0, 0.6057, 0.25]], "relaxed_in": "r²SCAN", "starting_structure": "a calculated one from the Alexandria database"}, "ground_state": {"method": "r²SCAN", "program": "dft", "energy_above_hull_meV_per_atom": 24, "magnetic_order": "none"}, "notes_on_the_results": {"notes": ["In this method it is a semimetal, whose few free carriers depend on how the Fermi level is smeared. Their plasma energy comes out about 1.1 eV (0.9 along a, 1.4 along b and 0.9 along c), which is too rough to count as a value, and the plasmon gets none either.", "Up to 8 eV, the mean ε₂ of the transitions between bands has local peaks of 25 at 0.7 eV and 24 at 1.4 eV. It is already over 1 at 0.3 eV, the lowest energy that is looked at, so no onset is given.", "At 633 nm, depending on the polarisation, it reflects 49% along a, 41% along b and 48% along c, a contrast of 8 points.", "The absorption of a small sphere of it in water has no strong, clear peak between 0.5 and 5 eV, but rises to 60 μm² per μm³ by 5 eV. The sphere's plasmon needs ε₁ near −3.5 and a small ε₂.", "From 4.23 eV to 5.51 eV, ε₁ is negative for one polarisation and positive for another, and that is the widest of several such stretches. But to count as hyperbolic it has to be larger in size than ε₂ in both, and no such range is 0.05 eV wide. Within that stretch it comes nearest at 4.56 eV, where ε is −3.2 + 9.5i along a, 3.3 + 8.7i along b and −1.8 + 9.1i along c."]}, "run_times": {"this_property": ["r²SCAN single point with independent-particle optics (14 atoms, 200 k-points, 100-point k-mesh for the optics, 198 bands, k·p interpolation between the k-points): 2.1 min on 4 vCPUs (AMD EPYC)."]}}